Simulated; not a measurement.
{"title": "On Ni(111) with an adatom, one Ni atom takes 2 CH₃COO", "sort": "ligands on a metal's adatom", "process": "A model of a step in thermal atomic layer etching. Materials and reagents are varied systematically, so this pair needn't be a known or workable etch.", "surface": "Ni(111) with an adatom. The reacting atom is the added Ni. It starts with 3 Ni as neighbours.", "notation": "Each energy is that of its equation's right side less the left, so it's negative where energy is released. What isn't in square brackets is a gas.", "series": [{"series": "On metals with an adatom, a metal atom takes 2 CH₃COO", "what_changes": "the surface", "here": "Ni(111) with an adatom"}, {"series": "On a face-centred cubic metal's (111) face with an adatom, a metal atom takes 2 CH₃COO", "what_changes": "the metal", "here": "Ni"}, {"series": "On Ni(111) with an adatom, one Ni atom takes 2 of an anionic ligand", "what_changes": "the ligand", "here": "CH₃COO"}, {"series": "On Ni(111) with an adatom, one Ni atom takes one CH₃COO after another", "what_changes": "their number", "here": 2}], "method": {"slab": "The slab was cut from the crystal at r²SCAN+rVV10's lattice, with 3 atomic layers, of which the lowest is held at the bulk's places. One further atom sits where the crystal would go on. For this record DFT relaxed all but the 25 held atoms of the slab's 76 (Ni₇₆), in a periodic cell of 12.25 by 12.25 Å at 60° (1.30 nm²) that is 25 Å high.", "dft": "Plane-wave PAW DFT in our DFT code, with a cutoff of 570 eV (around which the plane waves fade out), a 3×3 mesh of k-points centred on Γ, Gaussian smearing of 0.1 eV and a dipole correction. Each gas is one molecule in a box, at the same cutoff. Structures were converged on r²SCAN+rVV10's own forces, to 0.03 eV/Å unless a doubt says otherwise, by our optimiser, in which a learned potential only chooses the next point. Each energy is then a single point with a search for lower electronic states, magnetic ones included. That search keeps the metal's magnetic order.", "search": "Each changed surface was searched with the potential PET-MAD-S 1.6, learned from r²SCAN without spin, with D3(BJ) added, in 144 relaxations from random starts, short hot dynamics and ligands placed anew. The lowest forms were then annealed and ranked again by a second learned potential, for further starts. Only forms in which every ligand is whole and bonded to the reacting atom, and no other metal atom has moved by over 1.6 Å, were counted. Each ligand also had to be no more than 0.3 Å further from the adatom than from the terrace. Molecules' shapes and spins were searched with the learned potential OrbMol-v2. DFT relaxed the lowest one or few of each, and its own lowest is given. A lower form may exist.", "crystal": "The bulk crystal is Ni in the space group Fm-3m, relaxed in r²SCAN+rVV10, with a 23×23×23 mesh of k-points."}, "known_errors": ["This sort of step hasn't been checked against measurements on surfaces.", "A search with twice the effort and another seed led DFT to a form of one of the changed surfaces over 0.1 eV lower in 11 of 46 repeated cases (by up to 1.33 eV). Those repeats were made without any deeper search. On halides, slabs with 1.5 to 2.1 times the atoms changed 12 cases' energies by 0.076 eV on average (2.1% of their mean size), and by at most 0.22. VASP, on the same structures and where it found the same total moments, changed 26 cases' energies by 0.035 eV on average (1.3% of their mean size), and by at most 0.18. A finer k-mesh changed 24 cases' energies by 0.007 eV on average (0.2% of their mean size), and by at most 0.08.", "Molecules and crystals passed our check of the changes between like cases, against measured or tabulated enthalpies, which include the vibrations that these energies lack. r²SCAN+rVV10's mean errors, with their shares of the enthalpies' mean size, were 0.17 eV (5%) for 19 sublimations of halides, 0.10 eV (9%) for 13 gaseous dimers and adducts, 0.31 eV (33%) for 9 gas reactions that each exchange two to four F for Cl (half of it from InF₃ alone) and 0.33 eV (35%) for 4 reactions that form gaseous acetylacetonates. In the first two groups its values mostly lie above the enthalpies. On r²SCAN+rVV10's structures the four shares were 4, 8, 50 and 52% in HSE06-D3(BJ); 11, 10, 39 and 46% in rev-vdW-DF2; 43, 42, 41 and 53% in RPBE; 4, 5, 35 and 24% in ωB97M-V.", "Energies are electronic ones, extrapolated to no smearing, with no zero-point, thermal or entropy terms and no spin–orbit coupling. They hold for this slab and coverage, and the slab's size wasn't varied for this case.", "These are differences between minima. No barrier was calculated, nor any decomposition of the ligands, and each gas is the one written molecule, though some would condense or form larger ones."], "doubts": ["Some of these results are doubtful; see the notes after them."], "values": [{"quantity": "energy to take up the last ligand from its acid", "definition": "[the surface with 1 CH₃COO on its Ni atom] + CH₃COOH → [the surface with 2 CH₃COO on its Ni atom] + 0.5 H₂", "eV": {"r²SCAN+rVV10": -1.45, "rev-vdW-DF2": -0.74, "RPBE": 0.2}}, {"quantity": "energy for the atom to leave with its ligands", "definition": "[the surface with 2 CH₃COO on its Ni atom] → [the surface without its Ni atom] + Ni(CH₃COO)₂", "eV": {"r²SCAN+rVV10": 3.12, "rev-vdW-DF2": 2.25, "RPBE": 0.71}}, {"quantity": "energy of the whole removal from this site", "definition": "[the starting surface] + 2 CH₃COOH → [the surface without its Ni atom] + Ni(CH₃COO)₂ + H₂", "eV": {"r²SCAN+rVV10": -0.05, "rev-vdW-DF2": 0.23, "RPBE": 0.3}}, {"quantity": "energy of the whole removal from the bulk crystal", "definition": "[one Ni atom's share of the bulk crystal] + 2 CH₃COOH → Ni(CH₃COO)₂ + H₂", "eV": {"r²SCAN+rVV10": 1.25, "rev-vdW-DF2": 1.37, "RPBE": 1.3}}], "notes": ["For Ni(CH₃COO)₂, a form whose total moment is 2 μB larger lies only 0.07 eV higher in r²SCAN+rVV10. The other methods didn't calculate it."], "states": {"about": "All of these are r²SCAN+rVV10's, unless a key names another method. An atom's number is its place in the cell, and a bonded neighbour is any atom within about 1.3 times the sum of the covalent radii. Atoms' moments are Hirshfeld's. Where a molecule has no bound empty level, its LUMO is a state of its box. A d band's centre is taken from 10 eV below the Fermi level to 5 eV above. The dipole is the whole cell's, and is positive where its positive end is on top. Numbers differ from state to state. Positions are those of the reacting atom, its ligands and their bonded neighbours, or of the atoms around a vacancy, with the vacuum along +z.", "each": [{"state": "the starting surface", "formula": "Ni₇₆", "bonded_neighbours_Å": {"Ni76": "Ni68 2.29, Ni63 2.29, Ni64 2.29"}, "bonds_that_tie_it_to_the_surface_Å": {"Ni76": [2.29, 2.29, 2.29]}, "bader_charges_e": {"Ni76": 0.11}, "moments_muB": {"cell": 57.76, "Ni76": 0.97}, "work_function_eV": 4.6, "d_band_centres_from_the_fermi_level_eV": {"Ni76": -1.44}, "cell's_moment_by_method_muB": {"r²SCAN+rVV10": 57.8, "rev-vdW-DF2": 52.6, "RPBE": 52.8}, "dipole_e_Å": 0.22, "positions_Å": "Ni63 7.34 4.24 9.96; Ni64 9.81 4.24 9.96; Ni68 8.58 6.38 9.96; Ni76 8.57 4.95 11.76"}, {"state": "the surface with 1 CH₃COO on its Ni atom", "formula": "Ni₇₆C₂H₃O₂", "other_starts_relaxed_by_dft_lie_higher_by_eV": [0.0, 0.0, 0.01], "bonded_neighbours_Å": {"Ni76": "O80 1.85, Ni63 2.27, Ni64 2.27, Ni68 2.42"}, "bonds_that_tie_it_to_the_surface_Å": {"Ni76": [2.27, 2.27, 2.42]}, "ligands'_bonds_to_metal_atoms_Å": ["CH₃COO: O77–Ni59 1.94, O80–Ni76 1.85"], "rise_from_its_starting_place_Å": 0.01, "bader_charges_e": {"Ni76": 0.41, "O77": -1.25, "O80": -1.22, "sum over the ligands": -0.65}, "moments_muB": {"cell": 57.74, "Ni76": 0.96, "O77": 0.03, "O80": 0.04}, "work_function_eV": 4.47, "d_band_centres_from_the_fermi_level_eV": {"Ni76": -1.56}, "dipole_e_Å": 0.32}, {"state": "the surface with 2 CH₃COO on its Ni atom", "formula": "Ni₇₆C₄H₆O₄", "other_starts_relaxed_by_dft_lie_higher_by_eV": [0.19, 0.2, 0.2], "bonded_neighbours_Å": {"Ni76": "O84 1.95, O80 1.95, Ni68 2.26, Ni69 2.36, Ni64 2.72, Ni73 2.75"}, "bonds_that_tie_it_to_the_surface_Å": {"Ni76": [2.26, 2.36, 2.72, 2.75]}, "ligands'_bonds_to_metal_atoms_Å": ["CH₃COO: O77–Ni59 2.10, O77–Ni64 1.97, O80–Ni76 1.95", "CH₃COO: O84–Ni76 1.95, O87–Ni52 2.09, O87–Ni73 1.97"], "rise_from_its_starting_place_Å": 0.08, "bader_charges_e": {"Ni76": 0.63, "O77": -1.24, "O80": -1.22, "O84": -1.22, "O87": -1.25, "sum over the ligands": -1.32}, "moments_muB": {"cell": 58.46, "Ni76": 1.18, "O77": 0.05, "O80": 0.04, "O84": 0.04, "O87": 0.05}, "work_function_eV": 4.19, "d_band_centres_from_the_fermi_level_eV": {"Ni76": -1.96}, "cell's_moment_by_method_muB": {"r²SCAN+rVV10": 58.5, "rev-vdW-DF2": 52.7, "RPBE": 53.1}, "dipole_e_Å": 0.52, "positions_Å": "Ni52 8.58 10.60 10.03; Ni59 8.58 2.14 10.04; Ni64 9.81 4.29 10.08; Ni68 8.52 6.36 9.90; Ni69 11.09 6.37 9.95; Ni73 9.81 8.45 10.07; Ni76 9.67 6.35 11.84; O77 9.27 3.26 11.67; C78 8.99 3.76 12.82; C79 8.35 2.83 13.81; O80 9.20 4.95 13.12; H81 7.32 2.66 13.48; H82 8.85 1.87 13.80; H83 8.34 3.27 14.80; O84 9.16 7.74 13.11; C85 8.91 8.92 12.81; C86 8.23 9.83 13.79; O87 9.18 9.43 11.66; H88 7.21 9.99 13.44; H89 8.73 10.80 13.80; H90 8.21 9.38 14.78"}, {"state": "CH₃COOH", "formula": "C₂H₄O₂", "bonded_neighbours_Å": {"H1": "O2 0.97"}, "bader_charges_e": {"H1": 0.59, "O5": -1.23}}, {"state": "H₂", "formula": "H₂", "bonded_neighbours_Å": {"H1": "H2 0.74"}, "bader_charges_e": {"H1": 0.0, "H2": 0.0}}, {"state": "the surface without its Ni atom", "formula": "Ni₇₅", "moments_muB": {"cell": 57.36}, "work_function_eV": 4.89, "dipole_e_Å": 0.0}, {"state": "Ni(CH₃COO)₂", "formula": "NiC₄H₆O₄", "other_starts_relaxed_by_dft_lie_higher_by_eV": [0.07, 0.08], "bonded_neighbours_Å": {"Ni1": "O9 1.88, O5 1.88, O2 1.88, O12 1.88, C3 2.23, C10 2.23"}, "bader_charges_e": {"Ni1": 1.07, "O2": -1.16, "O5": -1.16, "O9": -1.16, "O12": -1.16}, "homo_lumo_gap_eV": {"r²SCAN+rVV10": 2.29}, "positions_Å": "Ni1 10.02 9.50 8.02; O2 8.37 9.68 7.14; C3 8.39 10.92 7.46; C4 7.29 11.85 7.13; O5 9.43 11.28 8.12; H6 6.86 11.59 6.17; H7 6.51 11.76 7.89; H8 7.65 12.88 7.13; O9 10.61 7.72 7.92; C10 11.64 8.08 8.57; C11 12.74 7.14 8.90; O12 11.67 9.31 8.89; H13 12.36 6.12 8.97; H14 13.49 7.18 8.11; H15 13.22 7.44 9.83"}]}, "notes_on_the_results": {"doubts": ["The single point of Ni(CH₃COO)₂ has a force of 0.19 eV/Å, where the run that made its structure had 0.01."]}, "run_times": ["r²SCAN+rVV10 relaxation in our DFT code, with the learned potential PET-MAD choosing the steps, 10 runs (75 to 90 atoms): 393 to 2,248 s each on 32 vCPUs (AMD EPYC, Intel Xeon).", "r²SCAN+rVV10 single point in our DFT code, with a search for lower electronic states, 10 runs (75 to 90 atoms): 410 to 1,857 s each on 32 vCPUs (AMD EPYC, Intel Xeon).", "rev-vdW-DF2 single point in our DFT code, with a search for lower electronic states, 4 runs (75 to 90 atoms): 137 to 699 s each on 32 vCPUs (AMD EPYC, Intel Xeon).", "RPBE single point in our DFT code, with a search for lower electronic states, 4 runs (75 to 90 atoms): 139 to 239 s each on 32 vCPUs (AMD EPYC).", "search for low forms with the learned potential PET-MAD and D3(BJ), 3 runs (75 to 90 atoms): 1,162 to 1,270 s each on 16 vCPUs (AMD EPYC, Intel Xeon).", "anneals by molecular dynamics, and relaxations with a learned potential, and not DFT, 3 runs (75 to 90 atoms): 109 to 129 s each on one shared H100.", "search for a molecule's low forms with the learned potential OrbMol-v2, 3 runs (2 to 15 atoms): 14 to 71 s each on 8 vCPUs (AMD EPYC, Intel Xeon).", "r²SCAN+rVV10 relaxation of a molecule in our DFT code, with the learned potential OrbMol-v2 choosing the steps, 5 runs (2 to 15 atoms): 10 to 520 s each on 16 vCPUs (AMD EPYC, Intel Xeon).", "r²SCAN+rVV10 single point of a molecule in our DFT code, with a search for lower electronic states, 2 runs (2 to 8 atoms): 37 to 40 s each on 8 vCPUs (AMD EPYC).", "rev-vdW-DF2 single point of a molecule in our DFT code, with a search for lower electronic states, 2 runs (2 to 8 atoms): 16 to 25 s each on 8 vCPUs (AMD EPYC).", "RPBE single point of a molecule in our DFT code, with a search for lower electronic states, 2 runs (2 to 8 atoms): 8 to 12 s each on 8 vCPUs (AMD EPYC).", "r²SCAN+rVV10 single point of a molecule in our DFT code, with a search for lower electronic states, 3 runs (15 atoms): 186 to 339 s each on 16 vCPUs (AMD EPYC, Intel Xeon).", "rev-vdW-DF2 single point of a molecule in our DFT code, with a search for lower electronic states (15 atoms): 47 s on 16 vCPUs (AMD EPYC).", "RPBE single point of a molecule in our DFT code, with a search for lower electronic states (15 atoms): 76 s on 16 vCPUs (Intel Xeon).", "r²SCAN+rVV10 single point of the bulk crystal in our DFT code, with a search for lower electronic states (1 atoms): 4 s on 16 vCPUs (AMD EPYC).", "rev-vdW-DF2 single point of the bulk crystal in our DFT code, with a search for lower electronic states (1 atoms): 5 s on 16 vCPUs (AMD EPYC).", "RPBE single point of the bulk crystal in our DFT code, with a search for lower electronic states (1 atoms): 5 s on 16 vCPUs (AMD EPYC)."]}